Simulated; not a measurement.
{"formula": "Rh2Pt9Zn", "space_group": "P4/mmm", "property": "plasma frequency and Fermi velocity", "method": {"name": "r²SCAN", "program": "The DFT code and BoltzTraP2 26.3.1", "known_error": "In our tests on 28 metals, its plasma frequencies missed the measured ones by 13% in the median and were mostly too high, most of all in the magnets Fe and FeSn, at 1.7 and 2.6 times the measured."}, "notes": ["BoltzTraP2 interpolated the bands from 1836 irreducible k-points. The sums over the Fermi surface are at 300 K, without spin–orbit coupling. The plasma frequency is Drude's, unscreened. All electrons are taken to have one mean free path λ, which isn't calculated. Correlations that make electrons heavier are left out.", "These are the figures of the magnetic order that is given, and can change much with that order."], "caution": "The crystal's structure or ground state is in some doubt; see the notes after the results.", "values": {"plasma_frequency_eV": 4.4, "rms_fermi_velocity_1e5_m_per_s": 2.89, "resistivity_times_mean_free_path_1e-16_ohm_m2": 8.54, "lowest_plasma_frequency_eV": 2.93, "highest_plasma_frequency_eV": 4.97, "resistivity_times_mean_free_path_along_best_axis_1e-16_ohm_m2": 6.79, "resistivity_times_mean_free_path_along_worst_axis_1e-16_ohm_m2": 17.6}, "structure": {"cell": {"a": 3.893, "c": 11.77}, "sites": [["Rh", "2g", 0, 0, 0.3373], ["Pt", "1c", 0.5, 0.5, 0], ["Pt", "2e", 0, 0.5, 0.5], ["Pt", "2h", 0.5, 0.5, 0.3298], ["Pt", "4i", 0, 0.5, 0.1648], ["Zn", "1a", 0, 0, 0]], "relaxed_in": "r²SCAN", "starting_structure": "a calculated one from the Alexandria database"}, "ground_state": {"method": "r²SCAN", "program": "dft", "energy_above_hull_meV_per_atom": 11, "magnetic_order": "antiferromagnetic", "kind_of_order_is_decided_in_this_method": false}, "notes_on_the_results": {"notes": ["The plasma frequency is 4.97 eV in the ab plane and 2.93 along c, with a root mean square of 4.40. On their own k-mesh, these sums have 1.32 states per eV and atom at the Fermi level.", "The resistivity times λ is 6.79 × 10⁻¹⁶ Ω m² in the ab plane and 17.6 along c, with a harmonic mean of 8.54.", "The remaining notes are on the crystal's structure and ground state.", "The magnetic order is undecided, since the lowest states are too close to rank with confidence. DFT often gives a metal weak moments that the real one lacks, so this one's may not be real.", "The moments vanish in a run with spin–orbit coupling, so the magnetic order that is given may exist only without it."]}, "run_times": {"this_property": ["r²SCAN single point with band energies, 14 runs (12 atoms, 486 k-points, spin-polarised): from 31 s (bands at 56 k-points) to 92 s (bands at 380 k-points) on 16 vCPUs (AMD EPYC), summing to 16 min.", "BoltzTraP2, band interpolation and Boltzmann transport, 5 runs (12 atoms): from 7 s (26 bands, 56 irreducible k-points) to 41 s (28 bands, 1,836 irreducible k-points) on 4 vCPUs (AMD EPYC), summing to 88 s.", "Together these used 4.3 vCPU-hours."]}}